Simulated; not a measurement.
{"material": "amorphous Al₀.₅Si₀.₅N₁.₁₇ on Si", "family": "amorphous insulators on silicon, germanium and other cubic channels", "design": {"channel": "Si", "host": "Al", "guest": "Si", "share": 0.5, "nitrogen": 1}, "what": "one periodic stack of amorphous Al₀.₅Si₀.₅N₁.₁₇ and Si(001), with two interfaces", "formula": "Al37N97Si125", "method": "A stack is periodic, with two abrupt interfaces on Si(001), and has no native oxide, interlayer, hydrogen or fixed charge. The insulator has just enough extra anions to take the electrons of the faces' cut bonds. The insulator was melted and quenched between the faces by the learned potential PET-MAD, with every mass set to 25 u, under restraints that keep the channel whole, its back bonds free of anions, the anions apart and the film unpolarised. Then r²SCAN relaxed it for up to about eight steps at one k-point, with the channel's inner planes held, and lined up the two sides by the potentials at their atoms. The insulator's edges are medians over 5 cells of the glass alone, which PET-MAD quenched and r²SCAN relaxed. They are from PBE0 with 1/ε∞ of exact exchange, in one snapshot of PET-MAD's zero-point and 300 K vibrations. The channel's edges are HSE06's at r²SCAN's lattice, with the valence edge raised as spin–orbit coupling raises r²SCAN's. The code is our DFT code, but for the channel's lattice and spin–orbit shift and the glass's ε∞, which are VASP's.", "check_against_measurements": {"summary": "This method failed its check, against internal photoemission from one group on 12 channels and photoemission from seven groups on silicon. Between channels, a change in the insulator's conduction edge over the channel's valence edge was 0.68 eV off (root mean square), where 0.5 was allowed and predicting no change gives 0.70. A change of insulator was 0.69 eV off for electrons, against 0.64, and 0.87 for holes, against 0.92. Without silica, both were about twice as far off as predicting no change. Against internal photoemission, the conduction edges of insulators other than silica lay 0.5 eV too low on silicon, on average, and 0.5 eV too high on germanium. Barriers for holes were 0.7 eV too high on average, and Al₂O₃'s and HfO₂'s on silicon 0.9 to 2.3 eV too high. Nine of the alloy channels weren't compared, SiGe among them. The channel's gap, which the barrier for electrons subtracts, is unchecked, as are the density, the permittivity and the bonds.", "properties": {}}, "caveats": ["The potential feels no long-range field, and it sets where the ions near the interface end up, and so the interface's dipole. Melting eight pairs again in r²SCAN moved their mean barriers by up to 0.7 eV, and the standard errors leave that out.", "A stack has a gap if r²SCAN gives it over 0.3 eV at its one k-point. The others are averaged in, and the mean is unsound if they are the majority.", "By our own rule, a cell is partly crystallised if its cations' strongest Bragg peak is over half a perfect crystal's. Glassy ones have 0.15 to 0.4 of it, and some lie between.", "The hybrid's gaps of these glasses can miss those of real films by about 2 eV either way. Silica's is 9.9 eV against a measured 8.9 (Afanas'ev and Stesmans, 2000)."], "against_photoemission": "This very pair wasn't compared. In the check's AlN on Si, the insulator's conduction edge over the channel's valence edge is 1.70 eV below one group's measured value, and the barrier for holes is 0.53 eV below what follows from that group's gap of the insulator. This design may miss by another amount.", "this_stack": {"electron_barrier_ev": null, "hole_barrier_ev": null, "r2scan_gap_at_one_k_point_ev": 0.055}, "mean_of_all_stacks": {"electron_barrier_ev": null, "hole_barrier_ev": null, "percent_with_a_gap": 30.0}, "partly_crystallised": false, "strongest_bragg_peak_of_the_cations": 0.261, "mean_atom_of_the_channel_faces": {"bonds_to_insulator_anions": 2.0, "bonds_to_insulator_cations": 0.562, "bonds_along_the_face": 0.0, "share_with_under_four_bonds": 0.0}, "largest_force_left_ev_angstrom": 0.052, "quench_ps": 13.8, "structure_from_learned_potential": {"lattice_angstrom": [[10.88, 0.0, 0.0], [0.0, 10.88, 0.0], [0.0, 0.0, 32.665]], "sites_fractional": [["Si", 0.0282, 0.0042, 0.412], ["Si", 0.2181, 0.2393, 0.4215], ["Si", 0.988, 0.4818, 0.4184], ["Si", 0.2737, 0.7711, 0.4167], ["Si", 0.4766, 0.9901, 0.4141], ["Si", 0.7736, 0.2544, 0.4171], ["Si", 0.5215, 0.5506, 0.4266], ["Si", 0.7258, 0.7485, 0.4122], ["Si", 0.1285, 0.3806, 0.3756], ["Si", 0.3693, 0.1389, 0.3766], ["Si", 0.1372, 0.8716, 0.3706], ["Si", 0.3829, 0.6294, 0.3763], ["Si", 0.6206, 0.3813, 0.3831], ["Si", 0.8775, 0.1161, 0.3741], ["Si", 0.6168, 0.8821, 0.3708], ["Si", 0.8783, 0.6311, 0.3781], ["Si", 0.0011, 0.2512, 0.334], ["Si", 0.2559, 0.0068, 0.3324], ["Si", 0.0017, 0.7487, 0.3334], ["Si", 0.2554, 0.5037, 0.3347], ["Si", 0.5027, 0.2573, 0.336], ["Si", 0.75, 0.0009, 0.332], ["Si", 0.4975, 0.7507, 0.3314], ["Si", 0.7499, 0.4997, 0.3369], ["Si", 0.125, 0.125, 0.2914], ["Si", 0.375, 0.375, 0.2914], ["Si", 0.125, 0.625, 0.2914], ["Si", 0.375, 0.875, 0.2914], ["Si", 0.625, 0.125, 0.2914], ["Si", 0.875, 0.375, 0.2914], ["Si", 0.625, 0.625, 0.2914], ["Si", 0.875, 0.875, 0.2914], ["Si", 0.0, 0.0, 0.2498], ["Si", 0.25, 0.25, 0.2498], ["Si", 0.0, 0.5, 0.2498], ["Si", 0.25, 0.75, 0.2498], ["Si", 0.5, 0.0, 0.2498], ["Si", 0.75, 0.25, 0.2498], ["Si", 0.5, 0.5, 0.2498], ["Si", 0.75, 0.75, 0.2498], ["Si", 0.125, 0.375, 0.2082], ["Si", 0.375, 0.125, 0.2082], ["Si", 0.125, 0.875, 0.2082], ["Si", 0.375, 0.625, 0.2082], ["Si", 0.625, 0.375, 0.2082], ["Si", 0.875, 0.125, 0.2082], ["Si", 0.625, 0.875, 0.2082], ["Si", 0.875, 0.625, 0.2082], ["Si", 0.0, 0.25, 0.1665], ["Si", 0.25, 0.0, 0.1665], ["Si", 0.0, 0.75, 0.1665], ["Si", 0.25, 0.5, 0.1665], ["Si", 0.5, 0.25, 0.1665], ["Si", 0.75, 0.0, 0.1665], ["Si", 0.5, 0.75, 0.1665], ["Si", 0.75, 0.5, 0.1665], ["Si", 0.125, 0.125, 0.1249], ["Si", 0.375, 0.375, 0.1249], ["Si", 0.125, 0.625, 0.1249], ["Si", 0.375, 0.875, 0.1249], ["Si", 0.625, 0.125, 0.1249], ["Si", 0.875, 0.375, 0.1249], ["Si", 0.625, 0.625, 0.1249], ["Si", 0.875, 0.875, 0.1249], ["Si", 0.0086, 0.9991, 0.08], ["Si", 0.248, 0.2447, 0.0814], ["Si", 0.9941, 0.4995, 0.0819], ["Si", 0.2487, 0.7531, 0.0846], ["Si", 0.5059, 0.9981, 0.0828], ["Si", 0.7501, 0.2526, 0.0811], ["Si", 0.5025, 0.4996, 0.0852], ["Si", 0.7524, 0.7478, 0.0828], ["Si", 0.116, 0.3719, 0.0411], ["Si", 0.3768, 0.1125, 0.0401], ["Si", 0.1432, 0.8719, 0.0366], ["Si", 0.3826, 0.6338, 0.0473], ["Si", 0.6218, 0.3828, 0.0402], ["Si", 0.8806, 0.1303, 0.0396], ["Si", 0.6379, 0.8792, 0.041], ["Si", 0.8659, 0.6192, 0.0378], ["Si", 0.9997, 0.2494, 0.9924], ["Si", 0.3127, 0.9579, 0.9905], ["Si", 0.9915, 0.7549, 0.0011], ["Si", 0.2654, 0.4947, 0.0099], ["Si", 0.4725, 0.2688, 0.0035], ["Si", 0.791, 0.9796, 0.9977], ["Si", 0.5073, 0.7526, 0.0024], ["Si", 0.7026, 0.5389, 0.9924], ["Si", 0.7795, 0.9422, 0.7166], ["Si", 0.1402, 0.4798, 0.7438], ["N", 0.4404, 0.5466, 0.472], ["N", 0.6658, 0.2603, 0.6469], ["N", 0.8079, 0.8379, 0.9052], ["N", 0.6147, 0.0408, 0.8923], ["N", 0.1606, 0.3478, 0.7142], ["N", 0.3805, 0.8779, 0.4327], ["Si", 0.3402, 0.3899, 0.7897], ["Al", 0.9297, 0.3086, 0.5574], ["Al", 0.6199, 0.9354, 0.6348], ["N", 0.3918, 0.1172, 0.849], ["N", 0.7573, 0.8178, 0.8177], ["N", 0.8971, 0.3772, 0.8685], ["Al", 0.9618, 0.1272, 0.6857], ["Si", 0.4612, 0.4508, 0.513], ["N", 0.7993, 0.0574, 0.6802], ["N", 0.2495, 0.9887, 0.5909], ["Si", 0.8187, 0.1338, 0.5086], ["Al", 0.2725, 0.2192, 0.8674], ["Al", 0.2879, 0.4752, 0.8688], ["N", 0.8893, 0.8418, 0.6913], ["Al", 0.7547, 0.8943, 0.5582], ["N", 0.8325, 0.9819, 0.5176], ["N", 0.7765, 0.2362, 0.8055], ["Al", 0.7944, 0.6921, 0.6271], ["Al", 0.1075, 0.0344, 0.77], ["Si", 0.9351, 0.5689, 0.5122], ["N", 0.0189, 0.9739, 0.8156], ["N", 0.4844, 0.1447, 0.6133], ["Si", 0.3336, 0.4274, 0.9428], ["Al", 0.1284, 0.1422, 0.4853], ["Si", 0.7468, 0.2107, 0.6891], ["N", 0.5757, 0.4696, 0.5499], ["Si", 0.1597, 0.6484, 0.928], ["Al", 0.9775, 0.5262, 0.8714], ["Al", 0.803, 0.2215, 0.8597], ["Al", 0.4863, 0.7876, 0.563], ["N", 0.9966, 0.9163, 0.4547], ["Al", 0.4138, 0.1188, 0.794], ["N", 0.8856, 0.3596, 0.4309], ["N", 0.2667, 0.3526, 0.8306], ["N", 0.25, 0.3396, 0.9098], ["Si", 0.6888, 0.5239, 0.7476], ["Al", 0.901, 0.6732, 0.7122], ["Si", 0.8479, 0.4693, 0.638], ["N", 0.8933, 0.7275, 0.5083], ["Al", 0.4838, 0.7382, 0.6404], ["N", 0.0989, 0.8313, 0.5421], ["N", 0.5731, 0.0335, 0.8009], ["N", 0.0354, 0.1409, 0.7351], ["N", 0.5367, 0.3153, 0.496], ["Si", 0.3832, 0.0243, 0.6196], ["N", 0.0315, 0.0101, 0.6507], ["Si", 0.505, 0.0119, 0.8562], ["N", 0.7103, 0.2663, 0.9051], ["Al", 0.1888, 0.4047, 0.5086], ["N", 0.5967, 0.6492, 0.9758], ["Si", 0.6385, 0.1423, 0.9326], ["Al", 0.8702, 0.9465, 0.6325], ["Si", 0.0091, 0.0308, 0.8656], ["N", 0.2251, 0.2825, 0.4726], ["Al", 0.4709, 0.4981, 0.6869], ["Si", 0.0666, 0.4708, 0.5876], ["N", 0.4601, 0.4725, 0.9144], ["N", 0.7281, 0.1842, 0.4654], ["N", 0.002, 0.5933, 0.5594], ["Si", 0.0407, 0.8786, 0.6861], ["N", 0.9001, 0.8742, 0.9821], ["N", 0.5802, 0.4397, 0.7259], ["Al", 0.2887, 0.2347, 0.7218], ["N", 0.7468, 0.8455, 0.4527], ["N", 0.6375, 0.8749, 0.7245], ["Si", 0.7623, 0.9875, 0.9029], ["Al", 0.1013, 0.6306, 0.6582], ["N", 0.96, 0.2111, 0.5022], ["N", 0.8584, 0.0697, 0.8719], ["N", 0.1193, 0.1419, 0.8817], ["Al", 0.0905, 0.2779, 0.9208], ["N", 0.2834, 0.0818, 0.7564], ["N", 0.4967, 0.0564, 0.4648], ["N", 0.2407, 0.7592, 0.905], ["N", 0.4284, 0.2774, 0.7703], ["N", 0.2942, 0.0106, 0.6647], ["N", 0.0384, 0.9419, 0.9093], ["N", 0.8892, 0.2888, 0.6935], ["N", 0.6625, 0.7798, 0.6496], ["Si", 0.7072, 0.1212, 0.7796], ["Al", 0.6127, 0.8667, 0.783], ["N", 0.5022, 0.7429, 0.7932], ["Si", 0.1374, 0.0506, 0.93], ["Si", 0.4892, 0.7251, 0.8467], ["Si", 0.8874, 0.8976, 0.7964], ["N", 0.2191, 0.0013, 0.5024], ["Al", 0.8412, 0.6597, 0.8028], ["N", 0.4311, 0.2751, 0.6913], ["Al", 0.3586, 0.8666, 0.9178], ["Si", 0.9455, 0.837, 0.9325], ["N", 0.0944, 0.1592, 0.964], ["N", 0.1779, 0.5334, 0.6195], ["N", 0.4482, 0.8678, 0.8674], ["Al", 0.3278, 0.5254, 0.5936], ["Si", 0.015, 0.2958, 0.7316], ["N", 0.2356, 0.5464, 0.96], ["Al", 0.2173, 0.7038, 0.853], ["N", 0.1354, 0.564, 0.8805], ["N", 0.1267, 0.8904, 0.7313], ["Si", 0.5722, 0.5195, 0.5985], ["N", 0.9384, 0.3879, 0.6079], ["N", 0.0891, 0.6238, 0.7215], ["N", 0.0945, 0.3603, 0.5518], ["N", 0.0319, 0.4882, 0.4745], ["N", 0.1186, 0.1191, 0.4291], ["Al", 0.5822, 0.3627, 0.9265], ["N", 0.7717, 0.5117, 0.7886], ["N", 0.6334, 0.7936, 0.5388], ["N", 0.8811, 0.6475, 0.8566], ["N", 0.317, 0.5006, 0.5349], ["N", 0.4623, 0.6427, 0.5958], ["Al", 0.673, 0.1631, 0.5982], ["N", 0.7173, 0.4774, 0.9412], ["N", 0.4171, 0.8465, 0.9733], ["N", 0.9496, 0.3403, 0.9496], ["N", 0.7342, 0.642, 0.7198], ["N", 0.654, 0.1898, 0.7329], ["N", 0.9211, 0.6006, 0.6578], ["N", 0.3643, 0.3784, 0.9911], ["Si", 0.5041, 0.274, 0.6442], ["Al", 0.1203, 0.8477, 0.4841], ["Si", 0.8707, 0.8746, 0.4803], ["N", 0.7164, 0.5378, 0.6196], ["N", 0.47, 0.8919, 0.6145], ["N", 0.7589, 0.2217, 0.5515], ["N", 0.8393, 0.4353, 0.5154], ["Al", 0.6705, 0.7376, 0.4883], ["Al", 0.3529, 0.6576, 0.7877], ["Si", 0.7605, 0.7412, 0.8673], ["Si", 0.5343, 0.2911, 0.7319], ["N", 0.3687, 0.6141, 0.844], ["N", 0.4817, 0.6672, 0.6905], ["Al", 0.3727, 0.9475, 0.4839], ["Si", 0.9774, 0.7489, 0.5569], ["N", 0.8758, 0.8091, 0.5933], ["N", 0.8091, 0.9996, 0.7645], ["N", 0.6176, 0.6777, 0.8747], ["Si", 0.9318, 0.3567, 0.4802], ["Si", 0.1004, 0.7475, 0.7593], ["Al", 0.2772, 0.966, 0.7171], ["Si", 0.2304, 0.9114, 0.5461], ["N", 0.3593, 0.8204, 0.5277], ["Si", 0.8257, 0.3733, 0.9202], ["N", 0.5347, 0.2279, 0.9571], ["Si", 0.5722, 0.1846, 0.4741], ["Si", 0.1745, 0.9466, 0.6344], ["N", 0.2013, 0.7356, 0.7969], ["N", 0.2086, 0.72, 0.4618], ["N", 0.2796, 0.0041, 0.9413], ["N", 0.4693, 0.4304, 0.6301], ["Si", 0.6244, 0.7364, 0.7], ["Al", 0.5836, 0.5969, 0.922], ["Al", 0.6851, 0.3643, 0.527], ["N", 0.0093, 0.4066, 0.7698], ["N", 0.0237, 0.7058, 0.9498], ["Al", 0.3239, 0.6543, 0.4971], ["N", 0.7311, 0.0047, 0.602], ["N", 0.6408, 0.6435, 0.4411], ["N", 0.2982, 0.5094, 0.7592], ["Al", 0.8664, 0.3804, 0.8032], ["N", 0.1305, 0.8, 0.6514], ["N", 0.9432, 0.7593, 0.7697], ["N", 0.749, 0.049, 0.9527]]}, "structure_after_r2scan": {"lattice_angstrom": [[10.88, 0.0, 0.0], [0.0, 10.88, 0.0], [0.0, 0.0, 32.665]], "sites_fractional": [["Si", 0.0256, 0.999, 0.4124], ["Si", 0.2158, 0.2331, 0.4217], ["Si", 0.9861, 0.4755, 0.4188], ["Si", 0.2728, 0.7645, 0.4163], ["Si", 0.4765, 0.9829, 0.414], ["Si", 0.7727, 0.2486, 0.4174], ["Si", 0.5197, 0.5425, 0.4256], ["Si", 0.7254, 0.744, 0.4115], ["Si", 0.1276, 0.3764, 0.3759], ["Si", 0.369, 0.1343, 0.3775], ["Si", 0.1359, 0.868, 0.3712], ["Si", 0.3806, 0.6234, 0.3761], ["Si", 0.6182, 0.3755, 0.3839], ["Si", 0.8758, 0.1111, 0.3746], ["Si", 0.6178, 0.8786, 0.3707], ["Si", 0.8789, 0.6276, 0.3789], ["Si", 0.9991, 0.2484, 0.3342], ["Si", 0.2541, 0.004, 0.3327], ["Si", 0.0006, 0.7468, 0.3334], ["Si", 0.2526, 0.5004, 0.3341], ["Si", 0.5005, 0.2537, 0.3359], ["Si", 0.7486, 0.9991, 0.3316], ["Si", 0.4956, 0.7485, 0.3317], ["Si", 0.749, 0.4975, 0.3371], ["Si", 0.125, 0.125, 0.2914], ["Si", 0.375, 0.375, 0.2914], ["Si", 0.125, 0.625, 0.2914], ["Si", 0.375, 0.875, 0.2914], ["Si", 0.625, 0.125, 0.2914], ["Si", 0.875, 0.375, 0.2914], ["Si", 0.625, 0.625, 0.2914], ["Si", 0.875, 0.875, 0.2914], ["Si", 0.0, 0.0, 0.2498], ["Si", 0.25, 0.25, 0.2498], ["Si", 0.0, 0.5, 0.2498], ["Si", 0.25, 0.75, 0.2498], ["Si", 0.5, 0.0, 0.2498], ["Si", 0.75, 0.25, 0.2498], ["Si", 0.5, 0.5, 0.2498], ["Si", 0.75, 0.75, 0.2498], ["Si", 0.125, 0.375, 0.2082], ["Si", 0.375, 0.125, 0.2082], ["Si", 0.125, 0.875, 0.2082], ["Si", 0.375, 0.625, 0.2082], ["Si", 0.625, 0.375, 0.2082], ["Si", 0.875, 0.125, 0.2082], ["Si", 0.625, 0.875, 0.2082], ["Si", 0.875, 0.625, 0.2082], ["Si", 0.0, 0.25, 0.1665], ["Si", 0.25, 0.0, 0.1665], ["Si", 0.0, 0.75, 0.1665], ["Si", 0.25, 0.5, 0.1665], ["Si", 0.5, 0.25, 0.1665], ["Si", 0.75, 0.0, 0.1665], ["Si", 0.5, 0.75, 0.1665], ["Si", 0.75, 0.5, 0.1665], ["Si", 0.125, 0.125, 0.1249], ["Si", 0.375, 0.375, 0.1249], ["Si", 0.125, 0.625, 0.1249], ["Si", 0.375, 0.875, 0.1249], ["Si", 0.625, 0.125, 0.1249], ["Si", 0.875, 0.375, 0.1249], ["Si", 0.625, 0.625, 0.1249], ["Si", 0.875, 0.875, 0.1249], ["Si", 0.0076, 0.9998, 0.08], ["Si", 0.246, 0.2458, 0.0815], ["Si", 0.9926, 0.4997, 0.082], ["Si", 0.2475, 0.754, 0.0847], ["Si", 0.5046, 0.999, 0.0828], ["Si", 0.7489, 0.2535, 0.0815], ["Si", 0.5011, 0.5006, 0.0851], ["Si", 0.7509, 0.749, 0.0829], ["Si", 0.1125, 0.3719, 0.0407], ["Si", 0.3732, 0.1125, 0.04], ["Si", 0.1407, 0.8724, 0.0361], ["Si", 0.3799, 0.6342, 0.0471], ["Si", 0.6204, 0.3824, 0.0399], ["Si", 0.8769, 0.1301, 0.0396], ["Si", 0.6348, 0.8787, 0.0407], ["Si", 0.8629, 0.6188, 0.0377], ["Si", 0.9946, 0.2495, 0.9927], ["Si", 0.3072, 0.959, 0.9909], ["Si", 0.9876, 0.7558, 0.0018], ["Si", 0.2624, 0.4951, 0.0107], ["Si", 0.4695, 0.2692, 0.0045], ["Si", 0.7865, 0.9793, 0.9983], ["Si", 0.5031, 0.7531, 0.0029], ["Si", 0.6976, 0.5394, 0.9927], ["Si", 0.7746, 0.9429, 0.716], ["Si", 0.1328, 0.485, 0.7444], ["N", 0.4425, 0.5411, 0.4725], ["N", 0.6533, 0.2489, 0.6461], ["N", 0.8016, 0.8364, 0.9052], ["N", 0.6081, 0.0414, 0.8915], ["N", 0.1513, 0.3538, 0.7137], ["N", 0.3807, 0.8704, 0.4327], ["Si", 0.3316, 0.3914, 0.7906], ["Al", 0.9287, 0.301, 0.5578], ["Al", 0.6165, 0.9201, 0.6332], ["N", 0.3845, 0.117, 0.8486], ["N", 0.7496, 0.8173, 0.8175], ["N", 0.8877, 0.3785, 0.8674], ["Al", 0.9555, 0.1326, 0.6816], ["Si", 0.462, 0.4438, 0.5132], ["N", 0.7979, 0.0611, 0.6808], ["N", 0.2456, 0.9777, 0.5907], ["Si", 0.817, 0.1248, 0.5091], ["Al", 0.2656, 0.2181, 0.868], ["Al", 0.2843, 0.4742, 0.87], ["N", 0.8829, 0.8414, 0.6908], ["Al", 0.7529, 0.8825, 0.5581], ["N", 0.8301, 0.9725, 0.5183], ["N", 0.7671, 0.2358, 0.8054], ["Al", 0.7933, 0.6716, 0.6272], ["Al", 0.0946, 0.0418, 0.7675], ["Si", 0.9336, 0.5604, 0.5124], ["N", 0.0104, 0.9779, 0.8142], ["N", 0.4756, 0.1361, 0.6117], ["Si", 0.3287, 0.425, 0.9435], ["Al", 0.127, 0.1344, 0.4855], ["Si", 0.7346, 0.2079, 0.6883], ["N", 0.5775, 0.4592, 0.5506], ["Si", 0.1557, 0.6475, 0.9288], ["Al", 0.972, 0.5269, 0.8723], ["Al", 0.7936, 0.2185, 0.8597], ["Al", 0.4836, 0.777, 0.5626], ["N", 0.9935, 0.9091, 0.4551], ["Al", 0.402, 0.1197, 0.7936], ["N", 0.8853, 0.3527, 0.4317], ["N", 0.2599, 0.3514, 0.8314], ["N", 0.2441, 0.3372, 0.9105], ["Si", 0.6811, 0.5219, 0.7482], ["Al", 0.8973, 0.6716, 0.7127], ["Si", 0.8509, 0.4433, 0.6449], ["N", 0.8982, 0.7201, 0.5084], ["Al", 0.481, 0.7288, 0.6401], ["N", 0.0979, 0.8211, 0.5426], ["N", 0.5643, 0.0339, 0.7999], ["N", 0.0163, 0.1498, 0.7328], ["N", 0.5347, 0.3082, 0.4966], ["Si", 0.3777, 0.0141, 0.6195], ["N", 0.0258, 0.0074, 0.6499], ["Si", 0.4971, 0.0112, 0.8559], ["N", 0.7041, 0.2653, 0.905], ["Al", 0.1875, 0.3964, 0.5091], ["N", 0.5914, 0.6485, 0.9758], ["Si", 0.6314, 0.1415, 0.9327], ["Al", 0.8664, 0.9339, 0.6322], ["Si", 0.0021, 0.0308, 0.8652], ["N", 0.2229, 0.2751, 0.4733], ["Al", 0.4767, 0.4945, 0.6839], ["Si", 0.0634, 0.463, 0.5887], ["N", 0.4534, 0.4709, 0.9136], ["N", 0.7271, 0.1795, 0.4664], ["N", 0.997, 0.584, 0.5604], ["Si", 0.0344, 0.879, 0.6864], ["N", 0.8966, 0.8749, 0.9821], ["N", 0.5754, 0.4356, 0.7253], ["Al", 0.2789, 0.2381, 0.7215], ["N", 0.7434, 0.8399, 0.453], ["N", 0.6339, 0.8722, 0.723], ["Si", 0.7552, 0.9859, 0.9031], ["Al", 0.0956, 0.6263, 0.6585], ["N", 0.959, 0.2026, 0.5035], ["N", 0.8507, 0.0671, 0.8712], ["N", 0.1115, 0.1423, 0.8815], ["Al", 0.0846, 0.2761, 0.9212], ["N", 0.2684, 0.089, 0.7555], ["N", 0.4948, 0.0498, 0.465], ["N", 0.2388, 0.7568, 0.9055], ["N", 0.4202, 0.2797, 0.7703], ["N", 0.2886, 0.0037, 0.6645], ["N", 0.032, 0.9411, 0.9084], ["N", 0.8729, 0.3057, 0.6886], ["N", 0.6605, 0.7664, 0.6485], ["Si", 0.6983, 0.1207, 0.7795], ["Al", 0.6048, 0.8665, 0.782], ["N", 0.4966, 0.7413, 0.7927], ["Si", 0.1308, 0.0495, 0.9301], ["Si", 0.4837, 0.7238, 0.8465], ["Si", 0.8788, 0.8986, 0.7964], ["N", 0.2159, 0.9918, 0.5023], ["Al", 0.8328, 0.6606, 0.8025], ["N", 0.4234, 0.2666, 0.6911], ["Al", 0.3536, 0.8666, 0.9187], ["Si", 0.9402, 0.8362, 0.9327], ["N", 0.0858, 0.1576, 0.9637], ["N", 0.1755, 0.5289, 0.6201], ["N", 0.4419, 0.8669, 0.8668], ["Al", 0.326, 0.5161, 0.5939], ["Si", 0.0049, 0.3045, 0.7299], ["N", 0.2316, 0.5449, 0.9603], ["Al", 0.2128, 0.703, 0.8539], ["N", 0.1309, 0.5635, 0.8808], ["N", 0.1174, 0.8945, 0.7314], ["Si", 0.5736, 0.5064, 0.5993], ["N", 0.939, 0.3772, 0.609], ["N", 0.0832, 0.6285, 0.7224], ["N", 0.0941, 0.3544, 0.5527], ["N", 0.0303, 0.4806, 0.4753], ["N", 0.1157, 0.1139, 0.4296], ["Al", 0.5767, 0.3625, 0.9269], ["N", 0.7603, 0.5114, 0.79], ["N", 0.63, 0.785, 0.5381], ["N", 0.8757, 0.6475, 0.8561], ["N", 0.3176, 0.4917, 0.5353], ["N", 0.4633, 0.6316, 0.5959], ["Al", 0.6658, 0.1522, 0.5975], ["N", 0.7112, 0.4765, 0.941], ["N", 0.4129, 0.8484, 0.9738], ["N", 0.944, 0.3404, 0.9486], ["N", 0.7301, 0.6383, 0.7203], ["N", 0.6463, 0.1888, 0.7326], ["N", 0.9185, 0.5876, 0.6601], ["N", 0.362, 0.3796, 0.9918], ["Si", 0.4932, 0.2634, 0.6434], ["Al", 0.1158, 0.8366, 0.4838], ["Si", 0.8678, 0.8651, 0.4805], ["N", 0.7146, 0.5168, 0.6241], ["N", 0.4655, 0.8815, 0.6142], ["N", 0.7561, 0.2114, 0.552], ["N", 0.8392, 0.4254, 0.5164], ["Al", 0.6512, 0.7382, 0.4856], ["Al", 0.345, 0.6592, 0.7878], ["Si", 0.7542, 0.7403, 0.8674], ["Si", 0.5248, 0.2887, 0.7315], ["N", 0.3629, 0.613, 0.8436], ["N", 0.4792, 0.6611, 0.6905], ["Al", 0.3697, 0.9408, 0.4833], ["Si", 0.9759, 0.7394, 0.557], ["N", 0.872, 0.7961, 0.5938], ["N", 0.8001, 0.9993, 0.7643], ["N", 0.6115, 0.676, 0.8745], ["Si", 0.9318, 0.3478, 0.4807], ["Si", 0.0934, 0.7523, 0.7602], ["Al", 0.2782, 0.9615, 0.7183], ["Si", 0.2281, 0.9015, 0.5456], ["N", 0.357, 0.8118, 0.5278], ["Si", 0.8189, 0.3727, 0.9197], ["N", 0.5291, 0.2279, 0.9573], ["Si", 0.5697, 0.1793, 0.4733], ["Si", 0.1693, 0.941, 0.6343], ["N", 0.194, 0.7377, 0.7977], ["N", 0.2082, 0.7124, 0.4618], ["N", 0.2735, 0.0043, 0.9411], ["N", 0.4627, 0.4204, 0.6295], ["Si", 0.6216, 0.7317, 0.6994], ["Al", 0.5771, 0.5954, 0.9224], ["Al", 0.6849, 0.3534, 0.5266], ["N", 0.9977, 0.4113, 0.7691], ["N", 0.0195, 0.7059, 0.9499], ["Al", 0.3233, 0.6464, 0.4965], ["N", 0.7285, 0.9948, 0.6026], ["N", 0.6349, 0.6413, 0.4393], ["N", 0.2857, 0.5111, 0.7615], ["Al", 0.8565, 0.3817, 0.8053], ["N", 0.1212, 0.7969, 0.6518], ["N", 0.9355, 0.7609, 0.7698], ["N", 0.74, 0.0462, 0.9528]]}, "definitions": "The barrier for holes is the channel's valence edge less the insulator's, and that for electrons is the insulator's conduction edge less the channel's. By our own rule, the glass's valence edge passes over one filled level for every 20 anions, which in oxides usually puts it 0.2 to 0.7 eV under the highest, and with nitrogen can put it further. Its conduction edge passes over up to as many empty levels that are spread over fewer than ten atoms.", "notes_on_the_results": {"why_null": "Most of this design's stacks have no gap, so charge can cross their interfaces and pin the line-up. The mean barriers are left null, as are those of each stack with no gap."}, "run_times": ["r²SCAN and HSE06 on the channel's crystal in our DFT code (8 atoms): 26 s on 16 vCPUs (Intel Xeon).", "melt, quench and vibrations of the glass with PET-MAD, 6 runs (130 atoms): 1,259 to 3,785 s each on 4 vCPUs (AMD EPYC, Intel Xeon).", "r²SCAN relaxation of the glass in our DFT code, 5 runs (130 atoms): 117 to 394 s each on 16 vCPUs (AMD EPYC, Intel Xeon).", "levels of the glass in our DFT code, once with HSE06 and twice with dielectric-dependent PBE0, 5 runs (130 atoms): 137 to 277 s each on 16 vCPUs (AMD EPYC, Intel Xeon).", "r²SCAN relaxation of the glass in our DFT code, with no result: 255 s on 16 vCPUs (Intel Xeon).", "melt and quench of the insulator on the channel with PET-MAD, 10 runs (259 atoms): 1,031 to 1,644 s each on 16 vCPUs (AMD EPYC, Intel Xeon).", "r²SCAN relaxation of the stack in our DFT code, 10 runs (259 atoms): 80 to 393 s each on 16 vCPUs (AMD EPYC)."]}